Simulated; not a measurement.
{"formula": "Cr2AlC", "space_group": "P6_3/mmc", "property": "a calculation that gave no result", "of": {"calculation": "the phonons' Boltzmann equation", "settings": {"functional": "r2SCAN", "temperature": 300, "grain": 100}}, "method": {"name": "the phonons' Boltzmann equation, for the crystal as relaxed in r²SCAN", "program": "dft"}, "notes": ["The remaining notes are on the crystal's structure and ground state.", "r²SCAN can give a metal moments that are too large, or that the real one lacks, and can choose the wrong order."], "caution": "The crystal's structure or ground state is in some doubt; see the notes after the results.", "structure": {"cell": {"a": 2.852, "c": 12.795}, "sites": [["Cr", "4f", "1/3", "2/3", 0.5857], ["Al", "2c", "1/3", "2/3", 0.25], ["C", "2a", 0, 0, 0]], "relaxed_in": "r²SCAN", "starting_structure": "a calculated one from the Materials Project"}, "ground_state": {"method": "r²SCAN", "program": "dft", "energy_above_hull_meV_per_atom": 0, "magnetic_order": "antiferromagnetic"}, "notes_on_the_results": {"notes": ["The conductivity isn't settled, since in 2 of the first 2 pairs of displaced supercells the electrons settled with other magnetic moments than the crystal's at rest. The supercells have other k-points and another smearing than the ground state, which can change a metal's moments too.", "The remaining notes are on the crystal's structure and ground state.", "In its magnetic order, a distortion strains the crystal by up to 0.2% and shifts atoms by up to 0.04 Å, which is averaged out in the structure that is given."]}, "run_times": {"this_calculation": ["Drawing of randomly displaced supercells: 1 s on 4 vCPUs (AMD EPYC).", "r²SCAN single point, 4 runs (spin-polarised): from 6.4 min (48 atoms, 40 k-points) to 9.3 min (80 atoms, 24 k-points) on 16 vCPUs (AMD EPYC), summing to 32 min.", "Together these used 8.4 vCPU-hours."]}}